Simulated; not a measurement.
{"formula": "Ho3GaO6", "space_group": "Cmc2_1", "property": "spontaneous polarisation and its reversal", "method": {"name": "r²SCAN, by the Berry phase along a path from a relaxed non-polar structure, at 0 K", "program": "Our DFT code, with our own scripts for that structure, the path, the branch and the barrier", "known_error": "In our tests on 22 ferroelectric phases, the polarisation at 0 K was typically 28% from the one measured at finite temperature and usually too high, by half or more in all five with barriers under 5 meV per atom. At worst it was 6.6 times the measured one in SrBi₂Ta₂O₉ and 3.5 times in Sn₂P₂S₆, or 1.9 and 2.3 times other published values, which we took up only after seeing those misses. No measurement tests the barrier or the field."}, "notes": ["The polarisation by this route is the change from the reference, a non-polar structure halfway to the reversed crystal, on the one branch that the Berry phase follows over 7 points of a path from there to the crystal, which are interpolated and not relaxed. It is the charge that this route carries, and one that moves other atoms, or turns whole molecules, can give another size or the opposite sign.", "The reference was relaxed with its symmetry held, and is given with its own axes, origin and order of sites.", "The reference is the top of the path. Another route could be easier.", "The ideal field comes from the path's steepest slope of the energy against the polarisation, with the whole crystal turning over at once. Real crystals switch at far lower fields, by moving the walls between domains, if they don't break down first.", "Of six far references that were found, DFT was given only the two that a learned potential, PET-OMat, chose after relaxing each itself. No value here is the potential's.", "References were sought only in the crystal's primitive cell. An antipolar order that needs a larger cell wasn't tried, and could lie far lower, even below the crystal.", "The tests that give the known error had no compound of Ho.", "Beside a near reference, a far one is taken for the top of the polar well only where a firm path with a low barrier leads to it.", "The remaining notes are on the crystal's structure and ground state.", "Ho is calculated as trivalent, with its 4f electrons held in the core, so their moment and levels are left out. Its PAW file is pslibrary's, regenerated with an added f projector that was set by agreement with VASP.", "The gap in r²SCAN is usually too narrow, but the 4f levels that are left out, above all Pr's and Tb's, can really lie inside a wide gap, and make the real one narrower still."], "caution": "Some of these results are doubtful; see the notes after them.", "structure": {"cell": {"a": 8.776, "b": 10.999, "c": 5.372}, "sites": [["Ho", "4a", 0, 0.102, 0], ["Ho", "8b", 0.1929, 0.3949, 0.0484], ["Ga", "4a", 0, 0.3067, 0.5787], ["O", "4a", 0, 0.284, 0.2409], ["O", "4a", 0, 0.4614, 0.7228], ["O", "8b", 0.1585, 0.236, 0.7585], ["O", "8b", 0.1604, 0.0169, 0.2749]], "relaxed_in": "r²SCAN", "starting_structure": "a measured one from the Crystallography Open Database"}, "values": {"spontaneous_polarisation_μC_per_cm2": null, "switching_barrier_upper_bound_meV_per_atom": 220, "polar_well_depth_upper_bound_meV_per_atom": 220, "ideal_switching_field_upper_bound_MV_per_cm": 199, "polarisation_by_this_route_μC_per_cm2": 33.4, "its_components_along_the_axes_μC_per_cm2": {"c": 33.5}, "quanta_between_branches_μC_per_cm2": {"c": 33.2}, "shifts_along_the_polarisation_Å": {"Ho1": -0.03, "Ho2": 0.23, "Ga": 0.4, "O1": -0.24, "O2": -0.17, "O3": 0.1, "O4": 0.11}, "reference_band_gap_eV": 2.41, "reference_energy_above_the_crystal_meV_per_atom": 220, "reference_structure": {"space_group": "C2/c", "cell": {"a": 8.896, "b": 10.805, "c": 5.453, "beta": 91.1}, "sites": [["Ho", "4e", 0, 0.6067, 0.25], ["Ho", "8f", 0.223, 0.1186, 0.7189], ["Ga", "4e", 0, 0.1423, 0.25], ["O", "4a", 0, 0, 0], ["O", "4c", 0.25, 0.25, 0], ["O", "8f", 0.0927, 0.2475, 0.4695], ["O", "8f", 0.151, 0.4979, 0.0184]]}}, "ground_state": {"method": "r²SCAN", "program": "our DFT code", "energy_above_hull_meV_per_atom": 0, "magnetic_order_without_4f_moments": "none"}, "notes_on_the_results": {"notes": ["The polarisation is given as this route's and not as the crystal's, since the route carries so little charge for its barrier that a field is unlikely to drive it.", "The shifts of the crystal's sites run from the reference to the crystal, and are measured from the mean of the O atoms. The largest shift in any direction is 0.78 Å, of Ga.", "The path has a gap at every point that was calculated.", "Another reference, in space group P2_1/m, lies 248 meV per atom above the crystal. Its unrelaxed path's barrier is 248 meV per atom. It gives the same polarisation.", "Another reference, in space group C2/c, lies 239 meV per atom above the crystal. Its unrelaxed path's barrier is 301 meV per atom. By that route the polarisation would be 16.3 μC/cm² along −c, since other atoms end in other places, and so more or less charge is carried across the crystal.", "Another reference, in space group C2/c, lies 384 meV per atom above the crystal. Its unrelaxed path's barrier is 384 meV per atom. It gives the same polarisation.", "The search went on to far references, which take a large shear, or a shift of over 1.2 Å for some atom or 0.56 Å as a root mean square. Their paths' values are printed only for comparison, since a real crystal may well not switch by so long a route.", "A far one, in space group P-1, lies 165 meV per atom above the crystal. Its unrelaxed path's barrier is 415 meV per atom, and it carries 33.4 μC/cm².", "A far one, in space group P2_1/c, lies 124 meV per atom above the crystal. Its unrelaxed path's barrier is 439 meV per atom, and it carries 66.1 μC/cm²."]}, "run_times": {"this_property": ["Our DFT code, r²SCAN relaxation, 10 runs (20 atoms): from 7 s (36 k-points, 2 steps) to 28 s (48 k-points, 12 steps) on 16 vCPUs, summing to 2.5 min.", "Our DFT code, r²SCAN single point, 6 runs (20 atoms): from 11 s to 16 s (both of those: 150 k-points) on 16 vCPUs (AMD EPYC), summing to 80 s.", "Our DFT code, r²SCAN single point with band energies, 8 runs (20 atoms): from 10 s (90 k-points, bands at 20 k-points) to 20 s (36 k-points, bands at 106 k-points) on 16 vCPUs, summing to 2.0 min.", "Our DFT code, r²SCAN single point with band energies, 4 runs (20 atoms): from 13 s (36 k-points, bands at 5 k-points) to 21 s (36 k-points, bands at 21 k-points) on 4 vCPUs (AMD EPYC), summing to 66 s.", "Our DFT code, r²SCAN single point with Berry-phase polarisation, 22 runs (20 atoms): from 10 s to 29 s (both of those: 150 k-points) on 16 vCPUs, summing to 6.0 min.", "Our DFT code, r²SCAN single point with Berry-phase polarisation, 25 runs (20 atoms): from 21 s to 38 s (both of those: 80 k-points) on 4 vCPUs (AMD EPYC), summing to 13 min.", "The learned potential PET-OMat, screening of polarisation-switching paths (20 atoms, 6 paths): 33 s on 4 vCPUs (AMD EPYC).", "Together these used 4.2 vCPU-hours."]}}